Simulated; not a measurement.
{"formula": "ZnGa2Te2S2", "space_group": "P1", "property": "electronic permittivity and Born charges", "method": {"name": "HSE06 perturbation theory, with the ions held, on the structure from r²SCAN+rVV10", "program": "dft", "known_error": "In our tests of HSE06 on 19 crystals without moments, the electronic permittivity was typically 2% from the measured one, and at worst 35% too low."}, "notes": ["The indices and the reflectance, at normal incidence, hold well below the gap and above the vibrations, and the polarisability is by Clausius and Mossotti's relation. A single permittivity is a mean over directions, and the single index and the reflectance follow from the mean electronic permittivity. The principal indices are listed lowest first, and the birefringence is their spread.", "Tensors have x along a and y in the plane of a and b, and a Born tensor is that of the atom at its site's listed position, with a row for each direction of the field. An element's sites are numbered in the structure's order.", "The structure's stability wasn't tested in HSE06.", "The values leave out spin–orbit coupling.", "The remaining notes are on the crystal's structure and ground state.", "The gap in r²SCAN+rVV10 is typically 20 to 30% too narrow, by our tests."], "structure": {"cell": {"a": 5.531, "b": 5.727, "c": 6.741, "alpha": 113.03, "beta": 113.61, "gamma": 90.2}, "sites": [["Zn", "1a", 0, 0, 0], ["Ga", "1a", 0.2795, 0.7742, 0.4919], ["Ga", "1a", 0.4944, 0.5486, 0.9857], ["Te", "1a", 0.092, 0.1563, 0.7146], ["Te", "1a", 0.864, 0.3994, 0.2704], ["S", "1a", 0.3802, 0.8897, 0.2371], ["S", "1a", 0.6279, 0.6567, 0.7453]], "relaxed_in": "r²SCAN+rVV10", "starting_structure": "a calculated one from the Open Quantum Materials Database"}, "values": {"electronic_permittivity": 6.99, "refractive_index": 2.64, "principal_refractive_indices": [2.564, 2.638, 2.725], "birefringence": 0.161, "reflectance_below_the_gap": 0.203, "electronic_polarisability_Å3_per_formula_unit": 28.1, "electronic_permittivity_tensor": [[6.59, -0.04, 0.1], [-0.04, 7.08, -0.2], [0.1, -0.2, 7.29]], "born_charges_e": [{"site": "Zn", "mean": 2.08, "tensor": [[2.11, 0.29, -0.01], [-0.29, 2.27, -0.02], [-0.17, 0, 1.87]]}, {"site": "Ga1", "mean": 2.68, "tensor": [[2.48, 0.18, -0.03], [-0.25, 2.43, -0.03], [0.07, 0.13, 3.14]]}, {"site": "Ga2", "mean": 2.66, "tensor": [[2.63, -0.48, 0.02], [0.48, 2.75, -0.01], [0.22, 0.08, 2.61]]}, {"site": "Te1", "mean": -1.44, "tensor": [[-1.21, -0.37, 0.13], [-0.42, -1.63, -0.32], [0.25, -0.33, -1.5]]}, {"site": "Te2", "mean": -1.31, "tensor": [[-1.46, 0.35, -0.23], [0.43, -1.2, -0.54], [-0.37, -0.67, -1.28]]}, {"site": "S1", "mean": -2.33, "tensor": [[-2.37, 0.37, 0.68], [0.47, -2.19, 0.27], [0.43, 0.24, -2.43]]}, {"site": "S2", "mean": -2.34, "tensor": [[-2.17, -0.34, -0.57], [-0.42, -2.44, 0.65], [-0.43, 0.55, -2.42]]}]}, "ground_state": {"method": "r²SCAN+rVV10", "program": "dft", "energy_above_hull_meV_per_atom": 38, "magnetic_order": "none"}, "run_times": {"this_property": ["HSE06 single point (7 atoms, 36 k-points): 8 s on 16 vCPUs (AMD EPYC).", "HSE06 DFPT permittivity and Born charges with their ground state (7 atoms, 36 k-points, further k-points of its own for the field's response): 12 min on 16 vCPUs (Intel Xeon).", "Together these used 3.2 vCPU-hours."]}}